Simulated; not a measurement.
{"material": "amorphous Zr₀.₇La₀.₃O₁.₈₅ on In₂AsP", "family": "amorphous insulators on silicon, germanium and other cubic channels", "design": {"channel": "In2AsP", "host": "Zr", "guest": "La", "share": 0.3, "nitrogen": 0}, "what": "band alignment of amorphous Zr₀.₇La₀.₃O₁.₈₅ and In₂AsP(001), as the mean of 10 stacks", "method": "A stack is periodic, with two abrupt interfaces on In₂AsP(001), and has no native oxide, interlayer, hydrogen or fixed charge. Both of the channel's faces end in In. The insulator has just enough extra anions to take the electrons of the faces' cut bonds. The channel is an unstrained, ordered cell of eight atoms, and not a random alloy. The insulator was melted and quenched between the faces by the learned potential PET-MAD, with every mass set to 25 u, under restraints that keep the channel whole, its back bonds free of anions, the anions apart and the film unpolarised. Then r²SCAN relaxed it for up to about eight steps at one k-point, with the channel's inner planes held, and lined up the two sides by the potentials at their atoms. The insulator's edges are medians over 6 cells of the glass alone, which PET-MAD quenched and r²SCAN relaxed. They are from PBE0 with 1/ε∞ of exact exchange, in one snapshot of PET-MAD's zero-point and 300 K vibrations. The channel's edges are HSE06's at r²SCAN's lattice, with the valence edge raised as spin–orbit coupling raises r²SCAN's. The code is our DFT code, but for the channel's lattice and spin–orbit shift and the glass's ε∞, which are VASP's. The optical permittivity is from r²SCAN in VASP.", "check_against_measurements": {"summary": "This method failed its check, against internal photoemission from one group on 12 channels and photoemission from seven groups on silicon. Between channels, a change in the insulator's conduction edge over the channel's valence edge was 0.68 eV off (root mean square), where 0.5 was allowed and predicting no change gives 0.70. A change of insulator was 0.69 eV off for electrons, against 0.64, and 0.87 for holes, against 0.92. Without silica, both were about twice as far off as predicting no change. Against internal photoemission, the conduction edges of insulators other than silica lay 0.5 eV too low on silicon, on average, and 0.5 eV too high on germanium. Barriers for holes were 0.7 eV too high on average, and Al₂O₃'s and HfO₂'s on silicon 0.9 to 2.3 eV too high. Nine of the alloy channels weren't compared, SiGe among them. The channel's gap, which the barrier for electrons subtracts, is unchecked, as are the density, the permittivity and the bonds.", "properties": {}}, "caveats": ["The potential feels no long-range field, and it sets where the ions near the interface end up, and so the interface's dipole. Melting eight pairs again in r²SCAN moved their mean barriers by up to 0.7 eV, and the standard errors leave that out.", "A stack has a gap if r²SCAN gives it over 0.3 eV at its one k-point. The others are averaged in, and the mean is unsound if they are the majority.", "By our own rule, a cell is partly crystallised if its cations' strongest Bragg peak is over half a perfect crystal's. Glassy ones have 0.15 to 0.4 of it, and some lie between.", "The hybrid's gaps of these glasses can miss those of real films by about 2 eV either way. Silica's is 9.9 eV against a measured 8.9 (Afanas'ev and Stesmans, 2000)."], "percent_of_stacks_with_a_gap": 100.0, "channel_gap_ev": 0.743, "values": {"electron_barrier_ev": 2.724, "hole_barrier_ev": 2.262, "insulator_gap_ev": 5.729, "density_g_cm3": 5.411, "optical_permittivity": 4.27}, "standard_errors_of_sampling": {"electron_barrier_ev": 0.086, "hole_barrier_ev": 0.093, "insulator_gap_ev": 0.12, "density_g_cm3": 0.083, "optical_permittivity": 0.081}, "standard_deviation_between_stacks_ev": 0.191, "with_the_glass_edges_from": {"r2scan": {"electron_barrier_ev": 2.204, "hole_barrier_ev": 1.363}, "hse06": {"electron_barrier_ev": 2.566, "hole_barrier_ev": 2.055}, "dielectric_dependent_pbe0_at_rest": {"electron_barrier_ev": 2.898, "hole_barrier_ev": 2.373}}, "partly_crystallised_but_counted_with_the_rest": {"stacks": "0 of 10", "cells_of_the_glass": "0 of 6"}, "definitions": "The barrier for holes is the channel's valence edge less the insulator's, and that for electrons is the insulator's conduction edge less the channel's. By our own rule, the glass's valence edge passes over one filled level for every 20 anions, which in oxides usually puts it 0.2 to 0.7 eV under the highest, and with nitrogen can put it further. Its conduction edge passes over up to as many empty levels that are spread over fewer than ten atoms.", "run_times": ["r²SCAN and HSE06 on the channel's crystal in our DFT code (8 atoms): 118 s on 16 vCPUs (AMD EPYC).", "melt, quench and vibrations of the glass with PET-MAD, 6 runs (97 atoms): 1,274 to 2,112 s each on 4 vCPUs (AMD EPYC, Intel Xeon).", "r²SCAN relaxation of the glass in our DFT code, 6 runs (97 atoms): 145 to 419 s each on 16 vCPUs (AMD EPYC).", "levels of the glass in our DFT code, once with HSE06 and twice with dielectric-dependent PBE0, 6 runs (97 atoms): 240 to 477 s each on 16 vCPUs (AMD EPYC, Intel Xeon).", "melt and quench of the insulator on the channel with PET-MAD, 10 runs (234 atoms): 1,081 to 1,976 s each on 16 vCPUs (AMD EPYC).", "r²SCAN relaxation of the stack in our DFT code, 10 runs (234 atoms): 307 to 572 s each on 16 vCPUs (AMD EPYC, Intel Xeon)."]}